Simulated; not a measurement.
{"formula": "Nb3WTe7Se", "space_group": "R3m", "property": "a calculation that gave no result", "of": {"calculation": "magnetocrystalline anisotropy", "settings": {"functional": "r2SCAN", "self-consistent": false}}, "method": {"name": "magnetocrystalline anisotropy, for the crystal as relaxed in r²SCAN+rVV10", "program": "dft"}, "notes": ["The remaining notes are on the crystal's structure and ground state.", "r²SCAN+rVV10 can give a metal moments that are too large, or that the real one lacks, and can choose the wrong order."], "caution": "The crystal's structure or ground state is in some doubt; see the notes after the results.", "structure": {"cell": {"a": 3.623, "c": 83.566}, "sites": [["Nb", "3a", 0, 0, 0], ["Nb", "3a", 0, 0, 0.2486], ["Nb", "3a", 0, 0, 0.4974], ["W", "3a", 0, 0, 0.7457], ["Te", "3a", 0, 0, 0.1418], ["Te", "3a", 0, 0, 0.1861], ["Te", "3a", 0, 0, 0.4337], ["Te", "3a", 0, 0, 0.6445], ["Te", "3a", 0, 0, 0.6888], ["Te", "3a", 0, 0, 0.893], ["Te", "3a", 0, 0, 0.9374], ["Se", "3a", 0, 0, 0.3939]], "relaxed_in": "r²SCAN+rVV10", "starting_structure": "a calculated one, made by putting other elements into a structure from the Materials Project or the Crystallography Open Database and relaxing it with the learned potential PET-OMat"}, "ground_state": {"method": "r²SCAN+rVV10", "program": "dft", "energy_above_hull_meV_per_atom": 45, "magnetic_order": "ferrimagnetic", "kind_of_order_is_decided_in_this_method": false}, "notes_on_the_results": {"notes": ["The anisotropy is not settled, since the spins' response to spin–orbit coupling could not be solved.", "The remaining notes are on the crystal's structure and ground state.", "The magnetic order is undecided, since the lowest states are too close to rank with confidence."]}, "run_times": {"this_calculation": ["r²SCAN single point with force-theorem magnetic anisotropy, stopped by an error (12 atoms, 121 k-points, spin-polarised): 79 s on 16 vCPUs (AMD EPYC)."]}}